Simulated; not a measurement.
{"material": "amorphous Dy₀.₈Hf₀.₂O₁.₆ on monolayer WSe₂", "family": "amorphous insulators on monolayer channels", "design": {"channel": "WSe2", "host": "Dy", "guest": "Hf", "share": 0.2, "nitrogen": 0}, "what": "one cell of amorphous Dy₀.₈Hf₀.₂O₁.₆", "formula": "Dy32Hf8O64", "method": "Quenched from the melt with the learned potential PET-MAD, which also gave the vibrations, and relaxed with its cell in r²SCAN (our DFT code). The gap with vibrations is from one snapshot, so its difference from the gap at rest is noisy. A gap is at Γ. It passes over one filled level for every 20 anions, and up to as many empty ones that are spread over fewer than ten atoms. The optical permittivity is from r²SCAN in VASP.", "check_against_measurements": {"summary": "This method failed its check, against 20 barriers for holes by photoemission on MoS₂ and WS₂ of one or more layers. A change of insulator was 1.31 eV off (root mean square), where 0.5 was allowed and predicting no change gives 1.28. The values were 1.0 eV off, and the worst, one each of TiO₂ and ZnO, 2.5 eV. Three changes of channel on silica were 0.95 eV off, against 0.57. Six conduction edges by internal photoemission were from 0.4 eV too low to 1.4 eV too high. These figures are from before hydrogen was tethered to the anions in the melt. The channel's gap, which the barrier for electrons subtracts, is unchecked, as are the density, the permittivity and the bonds.", "properties": {}}, "known_limit": "Where our DFT code holds a lanthanide's 4f shell in the core, it uses pslibrary's PAW files with an added f projector. That projector was set by agreement with VASP, so a repeat in VASP isn't wholly independent.", "caveats": ["The learned potential treated Dy as Y. DFT has Dy with its 4f shell in the core, so the edges leave out any 4f levels.", "By our own rule, a cell is partly crystallised if its cations' strongest Bragg peak is over half a perfect crystal's. Glassy ones have 0.15 to 0.4 of it, and some lie between.", "The hybrid's gaps of these glasses can miss those of real films by about 2 eV either way. Silica's is 9.9 eV against a measured 8.9 (Afanas'ev and Stesmans, 2000)."], "quench_ps": 13.8, "partly_crystallised": true, "density_g_cm3": 8.746, "optical_permittivity_zz": 4.026, "gap_ev": {"r2scan": 4.107, "hse06": 5.106, "dielectric_dependent_pbe0": 5.833, "dielectric_dependent_pbe0_with_vibrations": 5.361}, "cations": {"Dy": {"anions_around": 6.469, "median_bond_angstrom": 2.307}, "Hf": {"anions_around": 6.125, "median_bond_angstrom": 2.114}}, "largest_force_left_ev_angstrom": 0.212, "structure_from_learned_potential": {"lattice_angstrom": [[11.465, 0.0, 0.0], [0.0, 11.465, 0.0], [0.0, 0.0, 11.465]], "sites_fractional": [["O", 0.5979, 0.5067, 0.3745], ["Dy", 0.4253, 0.3759, 0.1478], ["Dy", 0.5876, 0.2551, 0.8326], ["O", 0.4482, 0.0009, 0.0637], ["Dy", 0.6087, 0.0869, 0.1155], ["O", 0.9242, 0.2164, 0.4837], ["O", 0.556, 0.0452, 0.5401], ["Dy", 0.8997, 0.068, 0.2825], ["O", 0.1956, 0.7272, 0.6551], ["O", 0.0932, 0.6748, 0.1556], ["Dy", 0.4342, 0.6221, 0.4127], ["O", 0.3336, 0.02, 0.372], ["O", 0.1181, 0.7798, 0.9187], ["O", 0.7213, 0.3704, 0.9145], ["Hf", 0.0712, 0.1348, 0.5339], ["Dy", 0.3208, 0.1039, 0.9717], ["O", 0.1625, 0.0205, 0.8821], ["O", 0.7558, 0.6662, 0.2263], ["Dy", 0.2396, 0.8593, 0.4957], ["O", 0.729, 0.5728, 0.8112], ["O", 0.4295, 0.5115, 0.9944], ["Dy", 0.7404, 0.1512, 0.5528], ["O", 0.6152, 0.4552, 0.116], ["Hf", 0.9675, 0.7089, 0.8698], ["O", 0.1659, 0.2526, 0.9228], ["O", 0.3758, 0.4931, 0.5407], ["O", 0.9059, 0.7572, 0.7073], ["O", 0.5231, 0.7664, 0.3195], ["O", 0.0457, 0.8039, 0.4798], ["O", 0.6278, 0.6791, 0.0055], ["Dy", 0.2418, 0.8649, 0.7877], ["Dy", 0.2726, 0.6299, 0.0894], ["Dy", 0.3911, 0.8989, 0.2217], ["O", 0.0607, 0.0248, 0.394], ["O", 0.528, 0.2409, 0.2251], ["O", 0.5669, 0.6011, 0.6027], ["O", 0.0012, 0.5462, 0.7879], ["Dy", 0.894, 0.9011, 0.5686], ["O", 0.2318, 0.7909, 0.3133], ["Dy", 0.7753, 0.6027, 0.4067], ["Hf", 0.1218, 0.3171, 0.1125], ["O", 0.7518, 0.7729, 0.5073], ["O", 0.2374, 0.4514, 0.7658], ["O", 0.0334, 0.1748, 0.1711], ["O", 0.2745, 0.2479, 0.1642], ["Dy", 0.5542, 0.4051, 0.5538], ["Dy", 0.0042, 0.3895, 0.409], ["O", 0.0047, 0.04, 0.67], ["Hf", 0.0871, 0.4149, 0.8666], ["Dy", 0.5603, 0.637, 0.1788], ["Dy", 0.1956, 0.1087, 0.2776], ["O", 0.5086, 0.4431, 0.8017], ["Dy", 0.6181, 0.8953, 0.4315], ["Dy", 0.0565, 0.9432, 0.0249], ["O", 0.2166, 0.99, 0.1264], ["Dy", 0.4008, 0.0877, 0.6591], ["O", 0.9392, 0.0898, 0.9322], ["O", 0.3978, 0.9882, 0.8291], ["Dy", 0.8468, 0.2447, 0.9987], ["Hf", 0.3578, 0.3883, 0.88], ["O", 0.5647, 0.0018, 0.2835], ["O", 0.9697, 0.6316, 0.3537], ["O", 0.8972, 0.8567, 0.9386], ["O", 0.6778, 0.9235, 0.0392], ["Dy", 0.7678, 0.9758, 0.859], ["Dy", 0.9459, 0.5441, 0.1671], ["O", 0.6414, 0.2676, 0.4359], ["O", 0.9512, 0.8918, 0.1988], ["Dy", 0.6979, 0.7094, 0.6876], ["O", 0.64, 0.8436, 0.8016], ["O", 0.161, 0.249, 0.4308], ["Dy", 0.5059, 0.844, 0.9383], ["Dy", 0.8252, 0.4312, 0.7352], ["Hf", 0.0587, 0.1411, 0.8066], ["Dy", 0.0327, 0.6345, 0.5876], ["Dy", 0.4851, 0.1502, 0.389], ["Dy", 0.6863, 0.3482, 0.2693], ["O", 0.7757, 0.0128, 0.6745], ["O", 0.8929, 0.6348, 0.0059], ["O", 0.088, 0.4248, 0.2384], ["O", 0.8481, 0.437, 0.3032], ["Dy", 0.2521, 0.3559, 0.5792], ["O", 0.3973, 0.763, 0.5364], ["O", 0.4119, 0.7556, 0.0963], ["Dy", 0.7894, 0.7815, 0.0831], ["O", 0.7783, 0.1866, 0.176], ["O", 0.4459, 0.268, 0.9871], ["O", 0.6904, 0.1371, 0.9342], ["O", 0.7923, 0.0027, 0.4247], ["Dy", 0.3763, 0.6334, 0.6815], ["O", 0.3797, 0.5495, 0.2325], ["O", 0.982, 0.3942, 0.0227], ["O", 0.2096, 0.4543, 0.0028], ["O", 0.3919, 0.2383, 0.778], ["Hf", 0.615, 0.5151, 0.9386], ["O", 0.4138, 0.2528, 0.5363], ["O", 0.8584, 0.5196, 0.5664], ["Hf", 0.0568, 0.7736, 0.2966], ["O", 0.6865, 0.3021, 0.6725], ["O", 0.1129, 0.4776, 0.5293], ["O", 0.378, 0.7393, 0.836], ["O", 0.9577, 0.3011, 0.8112], ["O", 0.1397, 0.2274, 0.6716], ["O", 0.2423, 0.996, 0.6244]]}, "structure_after_r2scan": {"lattice_angstrom": [[11.395, -0.036, -0.186], [-0.036, 11.16, 0.219], [-0.186, 0.219, 11.433]], "sites_fractional": [["O", 0.6355, 0.5066, 0.3593], ["Dy", 0.4342, 0.3706, 0.1424], ["Dy", 0.5823, 0.2772, 0.8211], ["O", 0.4451, 0.006, 0.05], ["Dy", 0.6073, 0.0969, 0.1024], ["O", 0.9469, 0.1781, 0.4735], ["O", 0.5783, 0.0347, 0.5386], ["Dy", 0.8994, 0.082, 0.2926], ["O", 0.2241, 0.7256, 0.6271], ["O", 0.1015, 0.7328, 0.1482], ["Dy", 0.2697, 0.5574, 0.3756], ["O", 0.345, 0.0117, 0.3656], ["O", 0.093, 0.7614, 0.8969], ["O", 0.7163, 0.3886, 0.9033], ["Hf", 0.1152, 0.0899, 0.5375], ["Dy", 0.3009, 0.104, 0.9632], ["O", 0.1401, 0.019, 0.8787], ["O", 0.6869, 0.7429, 0.2832], ["Dy", 0.3299, 0.8377, 0.486], ["O", 0.7373, 0.6102, 0.8274], ["O", 0.4129, 0.5128, 0.9932], ["Dy", 0.7539, 0.1478, 0.5522], ["O", 0.6146, 0.4629, 0.1154], ["Hf", 0.9101, 0.6982, 0.8744], ["O", 0.192, 0.2798, 0.9334], ["O", 0.3839, 0.4978, 0.539], ["O", 0.8503, 0.8013, 0.7369], ["O", 0.4542, 0.7737, 0.3504], ["O", 0.9919, 0.745, 0.4857], ["O", 0.6146, 0.6914, 0.0276], ["Dy", 0.2149, 0.8757, 0.7664], ["Dy", 0.2541, 0.6679, 0.0101], ["Dy", 0.39, 0.9076, 0.2083], ["O", 0.073, 0.9816, 0.3912], ["O", 0.5454, 0.241, 0.2222], ["O", 0.6805, 0.5475, 0.5978], ["O", 0.9824, 0.552, 0.7843], ["Dy", 0.8973, 0.8859, 0.5697], ["O", 0.207, 0.7436, 0.3675], ["Dy", 0.7923, 0.608, 0.4221], ["Hf", 0.1336, 0.3358, 0.1248], ["O", 0.7463, 0.7698, 0.5229], ["O", 0.2224, 0.4616, 0.7587], ["O", 0.0405, 0.213, 0.2181], ["O", 0.2802, 0.2451, 0.1645], ["Dy", 0.5663, 0.4138, 0.5178], ["Dy", 0.0126, 0.3608, 0.4145], ["O", 0.0517, 0.9738, 0.6649], ["Hf", 0.0727, 0.4125, 0.8685], ["Dy", 0.5352, 0.6395, 0.2181], ["Dy", 0.1985, 0.1041, 0.2772], ["O", 0.4993, 0.4742, 0.8014], ["Dy", 0.6238, 0.8712, 0.4081], ["Dy", 0.0519, 0.916, 0.0284], ["O", 0.2156, 0.992, 0.124], ["Dy", 0.4338, 0.0753, 0.6634], ["O", 0.9335, 0.0847, 0.9438], ["O", 0.3713, 0.9872, 0.8259], ["Dy", 0.8425, 0.2488, 0.9864], ["Hf", 0.3452, 0.3893, 0.8809], ["O", 0.5643, 0.9973, 0.2678], ["O", 0.9135, 0.6877, 0.2784], ["O", 0.8821, 0.846, 0.964], ["O", 0.6745, 0.9277, 0.0396], ["Dy", 0.7645, 0.9719, 0.8679], ["Dy", 0.9818, 0.5611, 0.1632], ["O", 0.6643, 0.264, 0.4238], ["O", 0.9456, 0.9216, 0.1979], ["Dy", 0.6614, 0.731, 0.6841], ["O", 0.611, 0.8837, 0.7933], ["O", 0.1877, 0.2244, 0.4409], ["Dy", 0.4976, 0.8527, 0.9426], ["Dy", 0.8027, 0.4524, 0.715], ["Hf", 0.0097, 0.1148, 0.784], ["Dy", 0.0652, 0.6016, 0.6042], ["Dy", 0.5022, 0.1431, 0.3841], ["Dy", 0.7088, 0.3569, 0.2588], ["O", 0.8508, 0.067, 0.7083], ["O", 0.8625, 0.6235, 0.0296], ["O", 0.1316, 0.4508, 0.2547], ["O", 0.8808, 0.4442, 0.2938], ["Dy", 0.2744, 0.3314, 0.594], ["O", 0.475, 0.7603, 0.6044], ["O", 0.3989, 0.7528, 0.1026], ["Dy", 0.7811, 0.7838, 0.1213], ["O", 0.7836, 0.1913, 0.1656], ["O", 0.4464, 0.2658, 0.9756], ["O", 0.6826, 0.1444, 0.9193], ["O", 0.7948, 0.9942, 0.4307], ["Dy", 0.3765, 0.6226, 0.6947], ["O", 0.3951, 0.5085, 0.2592], ["O", 0.9826, 0.3864, 0.0264], ["O", 0.1788, 0.4881, 0.0052], ["O", 0.3835, 0.2541, 0.7578], ["Hf", 0.613, 0.5343, 0.9504], ["O", 0.4312, 0.2423, 0.5305], ["O", 0.9131, 0.4825, 0.5466], ["Hf", 0.0448, 0.8021, 0.3118], ["O", 0.6811, 0.2986, 0.6623], ["O", 0.1483, 0.4705, 0.5021], ["O", 0.3456, 0.7362, 0.8528], ["O", 0.95, 0.2961, 0.8096], ["O", 0.1239, 0.206, 0.6707], ["O", 0.2734, 0.9959, 0.5948]]}, "run_times": ["r²SCAN and HSE06 on the channel in our DFT code, 2 runs (3 to 12 atoms): 24 to 45 s each on 16 vCPUs (AMD EPYC, Intel Xeon).", "melt, quench and vibrations of the glass with PET-MAD, 6 runs (104 atoms): 1,430 to 1,929 s each on 4 vCPUs (AMD EPYC).", "r²SCAN relaxation of the glass in our DFT code, 6 runs (104 atoms): 166 to 786 s each on 16 vCPUs (AMD EPYC, Intel Xeon).", "levels of the glass in our DFT code, once with HSE06 and twice with dielectric-dependent PBE0, 6 runs (104 atoms): 301 to 602 s each on 16 vCPUs (AMD EPYC, Intel Xeon).", "melt and quench of the film with PET-MAD, 16 runs (129 atoms): 1,291 to 2,322 s each on 4 vCPUs (AMD EPYC, Intel Xeon).", "relaxation of the sheet on the film with PET-MAD and D3, 16 runs (165 atoms): 507 to 794 s each on 4 vCPUs (AMD EPYC).", "r²SCAN+rVV10 relaxation of the stack in our DFT code, 16 runs (165 atoms): 110 to 261 s each on 16 vCPUs (AMD EPYC, Intel Xeon)."]}